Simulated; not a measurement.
{"formula": "Ba2LaFe3O8", "space_group": "P4/mmm", "property": "refractive index and optical absorption", "method": {"name": "r²SCAN+U by independent particles, moved to HSE06's gap, without excitons, local fields, phonons or spin–orbit coupling", "program": "dft", "known_error": "We have no test on magnets, and in our tests on 54 other crystals with direct gaps over 1.2 eV, it missed the refractive index measured below the gap by 3% on average."}, "notes": ["In a magnet one shift for all transitions is crude, and those within an ion's own shell, which colour many such crystals, are missing. r²SCAN+U misplaces the f levels of La, so the transitions from or to them are unreliable.", "The onsets share the error of HSE06's gap. In our tests on 44 magnetic insulators of 3d metals, HSE06 missed the measured gap, mostly an edge of absorption, by 0.7 eV on average, and was usually too wide.", "The remaining notes are on the crystal's structure and ground state.", "In our tests on oxides, the gap in r²SCAN with a U missed measured ones by 0.5 eV on average, and was about as often too wide as too narrow.", "r²SCAN+U can choose the wrong magnetic order, or give one to a crystal that really has none."], "structure": {"cell": {"a": 3.978, "c": 11.975}, "sites": [["Ba", "2g", 0, 0, 0.3411], ["La", "1a", 0, 0, 0], ["Fe", "1d", 0.5, 0.5, 0.5], ["Fe", "2h", 0.5, 0.5, 0.1685], ["O", "2e", 0, 0.5, 0.5], ["O", "2h", 0.5, 0.5, 0.3213], ["O", "4i", 0, 0.5, 0.1279]], "relaxed_in": "r²SCAN+U (U = 2.5 eV on Fe)", "starting_structure": "a guess, made by putting other elements into another crystal's structure, and relaxing or resizing it with learned potentials"}, "values": {"refractive_index_at_long_wavelengths": 2.18, "electronic_permittivity": 4.73, "refractive_index_at_589_nm": 2.27, "refractive_index_at_589_nm_by_polarisation": {"across c": 2.26, "along c": 2.28}, "birefringence_at_long_wavelengths": 0.02, "birefringence_at_589_nm": 0.025, "abbe_number": null, "onset_of_direct_absorption_at_1_per_μm_eV": 3.1, "onset_above_band_gap_eV": 0.89, "onset_of_direct_absorption_at_10_per_μm_eV": 3.8, "direct_absorption_at_589_nm_per_μm": 0, "efficiency_of_an_ideal_solar_cell_0.5_μm_thick_by_direct_absorption_percent": 2.7}, "ground_state": {"method": "r²SCAN+U", "program": "dft", "energy_above_hull_meV_per_atom": 3, "magnetic_order": "antiferromagnetic"}, "notes_on_the_results": {"notes": ["Every transition is moved up by 0.99 eV, which makes the least direct gap 2.68 eV, as in HSE06. The band gap in HSE06 is 2.21 eV, and without phonons nothing is absorbed between the two.", "The transition across r²SCAN+U's least direct gap is forbidden or nearly so: its Kane energy 2|p|²/m is under 0.01 eV. The first transition at that point whose mean Kane energy is 1 eV or more lies 1.96 eV higher.", "Direct absorption that is under 1 per μm, but can still matter in a thick piece, begins at the least direct gap of 2.68 eV.", "Some polarisation reaches 1 per μm at 3.06 eV, and at 3.57 eV all of them do, a spread of 0.51 eV. By axis, it is first reached at 3.57 eV across c and 3.06 eV along c. In between, the strongest absorption falls back to 0.98 per μm, at 3.33 eV.", "Up to 10 eV, the mean ε₂, smoothed by 0.1 eV, has peaks of 6.0 at 4.7 eV and 6.6 at 5.3 eV.", "The mean index rises by 0.0791 from 656 to 486 nm, for an Abbe number of 16.0, which doesn't count, since the crystal absorbs at or near those wavelengths.", "Sunlight (AM1.5G) offers 10.5 mA/cm² above the band gap of 2.21 eV, of which a film 500 nm thick on a mirror, with no reflection at its front, absorbs 1.6 by direct transitions. With only the radiative loss of a perfect absorber with that gap, a film's efficiency would be 2.7%. With so indirect a gap a real film also absorbs with a phonon's help, as silicon does, and could be far more efficient."]}, "run_times": {"this_property": ["HSE06 single point with band energies (28 atoms, 25 k-points, bands at 5 k-points, spin-polarised): 54 s on 16 vCPUs (AMD EPYC).", "r²SCAN+U single point with independent-particle optics (28 atoms, 100 k-points, 50-point k-mesh for the optics, 283 bands, k·p interpolation between the k-points, spin-polarised): 72 s on 16 vCPUs (AMD EPYC).", "r²SCAN+U single point with independent-particle optics (28 atoms, 100 k-points, 1 k-point for the optics, 114 empty bands, spin-polarised): 48 s on 16 vCPUs (AMD EPYC).", "Together these used 46 vCPU-minutes."]}}